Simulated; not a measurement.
{"formula": "CrSnTe3", "space_group": "P2_1/m", "property": "magnetic ground state among collinear orders", "method": {"name": "r²SCAN+rVV10", "program": "dft", "known_error": "On metals of V to Ni other than oxides and halides in our tests, it told rightly whether a magnet has a net moment or is an antiferromagnet in 82 of 96, made strong magnets' net moments 14% too large on average, and gave moments to 13 of 22 that have no magnetic order. Its competing phases and elements may have used any of our builds. Put on one zero, their energies agreed within 0.13 meV per atom in nine of ten, but about one magnetic run in fifty ended in another state."}, "notes": ["The moments are spins alone, and a site's is that within a sphere whose radius is about 0.4 of its atom's shortest bond.", "A label such as Te1 counts that element's sites, in the structure's order.", "The values with spin–orbit coupling rest on a further run, with no atom moved and the spins started along c. All the others leave it out.", "The polarisation is averaged over about 0.1 eV.", "Moments that are too large can reverse the polarisation's sign, as they do in iron.", "In our tests, without rVV10, r²SCAN made most magnetic metals' net moments too large, a few by over half. A weak moment can be several times too large, and even a large one may not be real."], "caution": "Some of these results are doubtful; see the notes after them.", "structure": {"cell": {"a": 7.201, "b": 4.07, "c": 9.908, "beta": 90.14}, "sites": [["Cr", "2e", 0.0761, 0.25, 0.3258], ["Sn", "2e", 0.4242, 0.25, 0.6982], ["Te", "2e", 0.067, 0.25, 0.8278], ["Te", "2e", 0.3777, 0.25, 0.1554], ["Te", "2e", 0.7842, 0.25, 0.5098]], "relaxed_in": "r²SCAN+rVV10", "starting_structure": "a calculated one from the Alexandria database"}, "values": {"magnetic_order": "ferromagnetic", "kind_of_order_is_decided_in_this_method": false, "net_moment_μB_per_formula_unit": 3.0, "magnetisation_T": 0.24, "site_moments_μB": {"Cr": 3.2, "Te1": -0.14, "Te2": -0.07, "Te3": -0.12}, "spin_polarisation_at_fermi_level_percent": 16, "with_spin_orbit": {"sizes_of_spin_moments_μB": {"Cr": 3.19, "Te": 0.12}, "net_spin_moment_μB_per_formula_unit": 2.93}, "without_it_on_the_same_k_points": {"sizes_of_spin_moments_μB": {"Cr": 3.19, "Te": 0.12}, "net_spin_moment_μB_per_formula_unit": 2.92}, "list_of_orders": [{"order": "parallel spins", "energy_meV_per_magnetic_atom": 0}, {"order": "spins opposed in none of the Cr–Cr pairs at 4.07 Å, none at 4.16 Å, all at 6.85 Å and none at 7.20 Å", "energy_meV_per_magnetic_atom": 1.1}, {"order": "spins opposed in none of the Cr–Cr pairs at 4.07 Å, none at 4.16 Å, none at 6.85 Å and all at 7.20 Å", "energy_meV_per_magnetic_atom": 7.4}, {"order": "spins opposed in none of the Cr–Cr pairs at 4.07 Å, none at 4.16 Å, all at 6.85 Å and all at 7.20 Å", "energy_meV_per_magnetic_atom": 11.6}, {"order": "spins opposed in all of the Cr–Cr pairs at 4.07 Å, half at 4.16 Å, half at 6.85 Å and all at 7.20 Å", "energy_meV_per_magnetic_atom": 60}]}, "ground_state": {"method": "r²SCAN+rVV10", "program": "dft", "energy_above_hull_meV_per_atom": 24}, "notes_on_the_results": {"notes": ["By their coarse meshes of k-points, the list's energies can be several meV off.", "The magnetic order is undecided, since the lowest states are too close to rank with confidence. One of them has opposed spins and no net moment, and the values are for another.", "No state is clearly lower than this one, of those found from ten collinear starts. The list's distances and energies, per Cr, are from rougher runs with fewer k-points, on the structure relaxed from parallel spins. With the two compared states relaxed and with the full k-points, the best other state lies 0.3 meV per Cr lower. That is so slight that parallel spins are shown by convention. The list leaves out further states, from +12.7 up."]}}